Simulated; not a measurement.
{"material": "Pt₃Zn on 4H-SiC(0001)", "family": "contacts to silicon carbide", "design": {"semiconductor": "4H-SiC", "face": "(0001)", "contact": "Pt3Zn"}, "name": "Pt₃Zn on 4H-SiC(0001)", "semiconductor": "4H-SiC", "semiconductor_face": "(0001)", "contact": "Pt3Zn", "contact_structure": "relaxed from COD 1522607", "contact_space_group": "Pm-3m", "spin": "none, so any magnetic order is left out", "terminating_element": null, "segregated_element": null, "method": "Periodic cells of alternating semiconductor and contact, each with two interfaces and its own orientation of the contact, which takes the strain. The learned potential PET-MAD chose each cell's endings and arrangement. Our DFT code then relaxed all but the semiconductor's middle in r²SCAN (PAW, 480 eV). A barrier joins r²SCAN's Fermi level to the bulk's HSE06 band edges through the electrostatic potential in that middle, with spin–orbit coupling in the valence edge. It is the named face's, and the interface energy is the mean of that face's and the opposite one's. The interface energy is against the bulk semiconductor and the strained contact, whose strain energy is the learned potential's, at the chemical potentials given, which are in the middle of any range that is left free, and against the pure element for any added atoms. That with no reservoir has each cell at the potentials that favour it least, of those that the two crystals allow. A relaxation has settled once its forces are under 0.12 eV/Å and the next step promises under 0.03 eV, or once they are under 0.35 eV/Å and two steps have gained under 0.03 eV.", "check_against_measurements": {"summary": "This method failed its comparison with measurements on such contacts. Against 8 published barriers of cleanly laid or reacted contacts on bare 6H-SiC, it was 0.39 eV off (root mean square), and 0.18 eV too high on average. Seven more, on oxygen-covered 3C-SiC, were 0.71 eV too low. Over all 15, the difference between two contacts was 0.51 eV off, which is worse than the 0.41 eV of predicting none, and had the right sign in only 12 of 23 pairs that differ by 0.2 eV or more. Most compounds, and interface energies, are unchecked. The calculated gaps are 0.11 to 0.14 eV under the measured ones in Hara's thesis (Kyoto University). So these values are this method's, and aren't known to be a real contact's.", "properties": {}}, "notes": ["on this polar face the barrier is rough, as the potential's slope in the semiconductor's middle is followed in a straight line to the face", "every interface is clean and at 0 K; the search lets the outer 3 to 4 Å of each crystal mix, which for a reactive metal can take up most or all of the contact, as that may be only 11 Å thick", "the search is short and can miss the lowest arrangement, and the barriers have no image lowering or band bending", "the k-mesh is shifted to leave out the zone's centre, so states at a band's very edge aren't sampled; a negative barrier means that the Fermi level lies in the band, and its size is rough", "VASP supplied the band edges' small steps from the k-mesh to the true extrema, and the spin–orbit shift", "the search could add or remove outer atoms, so the element that meets the contact needn't be the one that usually ends this face"], "caution": "Some of these results are doubtful; see the notes after them.", "electron_barrier_eV": 1.85, "hole_barrier_eV": 1.29, "hse06_band_gap_eV": 3.14, "interface_energy_J_per_m2": 0.01, "interface_energy_with_no_reservoir_J_per_m2": 0.73, "values_are": "means over the cells", "cells_without_a_result": 0, "barrier_standard_error_eV": 0.19, "barrier_standard_error_is": "from the 0.27 eV by which such a contact's cells usually scatter", "chemical_potentials_against_the_elements_eV": {"Si": -0.36, "C": -0.36, "Pt": -0.24, "Zn": -0.73}, "cells": [{"contact_face": "(111)", "contact_strains_percent": [-3.3, -3.3], "area_angstrom2": 24.6, "formula": "C27Pt15Si32Zn6", "electron_barrier_eV": 1.77, "hole_barrier_eV": 1.37, "interface_energy_J_per_m2": -0.22, "rough_electron_barrier_at_the_opposite_face_eV": 1.02, "k_mesh": [6, 6, 1], "largest_force_eV_per_angstrom": 0.054, "relaxation_settled": true, "thickest_mixed_layer_angstrom": 2.2, "contact_atoms": 21, "contact_atoms_over_3.6_angstrom_from_the_semiconductors": 6, "structure_from_the_learned_potential": {"lattice_angstrom": [[0.0, 5.327, 0.0], [-4.614, -2.664, 0.0], [1.669, 0.62, 38.316]], "species": ["Zn", "Pt", "Pt", "Si", "Pt", "Pt", "Pt", "Si", "Si", "Si", "C", "C", "C", "Si", "Si", "Si", "C", "C", "C", "Si", "Si", "Si", "C", "C", "C", "Si", "Si", "Si", "C", "C", "C", "Si", "Si", "Si", "C", "C", "C", "Si", "Si", "Si", "C", "C", "C", "Si", "Si", "Si", "C", "C", "C", "Si", "Si", "Si", "C", "C", "C", "Si", "Si", "Si", "C", "C", "C", "Si", "Si", "Si", "Si", "Pt", "Pt", "Zn", "Pt", "Pt", "Zn", "Zn", "Zn", "Pt", "Pt", "Pt", "Zn", "Pt", "Pt", "Pt"], "cartesian_positions_angstrom": [[-0.894, 4.612, -16.247], [-3.072, 2.938, -16.313], [-0.476, 2.058, -15.897], [-3.108, 0.592, -15.918], [-0.017, 3.897, -13.761], [-1.864, 0.695, -13.808], [-2.808, 3.371, -13.665], [-0.035, 0.329, -12.243], [-3.372, -0.168, -12.248], [-1.244, 2.475, -12.252], [-0.003, 0.008, -10.388], [-3.085, -0.007, -10.393], [-1.527, 2.654, -10.39], [-3.076, 1.774, -9.784], [-1.539, 4.435, -9.782], [-0.001, 1.774, -9.717], [-3.077, 1.774, -7.893], [-1.54, 4.437, -7.892], [-4.615, -0.89, -7.854], [-4.614, 0.891, -7.238], [-1.543, 0.883, -7.238], [-3.073, 3.547, -7.238], [-1.54, 0.886, -5.351], [-3.073, -1.778, -5.35], [-4.614, 0.89, -5.351], [-4.614, -0.889, -4.723], [-1.538, 4.439, -4.72], [-3.076, 1.774, -4.72], [-4.614, -0.888, -2.836], [-1.538, 4.44, -2.836], [-3.076, 1.776, -2.836], [-3.076, 0.0, -2.205], [0.0, 0.0, -2.205], [-1.538, 2.664, -2.205], [-3.076, 0.0, -0.312], [0.0, 0.0, -0.312], [-1.538, 2.664, -0.312], [-4.614, -0.888, 0.312], [-1.538, 4.44, 0.312], [-3.076, 1.776, 0.312], [-4.614, -0.888, 2.199], [-1.538, 4.44, 2.199], [-3.076, 1.776, 2.199], [-1.538, 0.888, 2.83], [-3.076, -1.776, 2.83], [-4.614, 0.888, 2.83], [-1.536, 0.89, 4.726], [-3.075, -1.776, 4.725], [-4.615, 0.89, 4.726], [-4.609, -0.885, 5.351], [-1.541, 4.443, 5.351], [-3.075, 1.773, 5.351], [-4.607, -0.882, 7.239], [-3.074, 1.77, 7.241], [-1.545, -0.882, 7.24], [-4.615, 2.665, 7.856], [-1.536, 2.667, 7.86], [-3.076, 0.001, 7.9], [-0.008, 5.33, 9.73], [-1.532, 2.671, 9.738], [-3.079, 0.001, 9.842], [-3.078, 1.828, 10.39], [-0.036, 1.75, 10.422], [-1.504, 4.429, 10.438], [-3.135, 2.896, 12.659], [-1.159, 4.201, 12.773], [-0.454, 1.556, 12.765], [-3.105, 0.46, 12.886], [-2.338, 2.096, 14.792], [-4.573, 0.632, 15.128], [-2.237, -0.568, 15.378], [-4.597, -1.961, 15.302], [-1.298, 3.202, 17.381], [-1.303, 0.549, 17.597], [-3.553, 1.949, 17.281], [-3.656, -0.714, 17.588], [-2.624, 0.2, 19.898], [-2.611, 2.914, 19.636], [-0.368, 1.471, 20.294], [-0.249, 4.154, 19.619]]}, "structure_relaxed_in_r2scan": {"lattice_angstrom": [[0.0, 5.327, 0.0], [-4.614, -2.664, 0.0], [1.706, 0.64, 38.328]], "species": ["Zn", "Pt", "Pt", "Si", "Pt", "Pt", "Pt", "Si", "Si", "Si", "C", "C", "C", "Si", "Si", "Si", "C", "C", "C", "Si", "Si", "Si", "C", "C", "C", "Si", "Si", "Si", "C", "C", "C", "Si", "Si", "Si", "C", "C", "C", "Si", "Si", "Si", "C", "C", "C", "Si", "Si", "Si", "C", "C", "C", "Si", "Si", "Si", "C", "C", "C", "Si", "Si", "Si", "C", "C", "C", "Si", "Si", "Si", "Si", "Pt", "Pt", "Zn", "Pt", "Pt", "Zn", "Zn", "Zn", "Pt", "Pt", "Pt", "Zn", "Pt", "Pt", "Pt"], "cartesian_positions_angstrom": [[-0.904, 4.606, -16.275], [-3.094, 2.953, -16.301], [-0.52, 2.068, -15.877], [-3.129, 0.594, -15.899], [0.005, 3.889, -13.772], [-1.844, 0.689, -13.795], [-2.78, 3.363, -13.652], [-0.011, 0.335, -12.245], [-3.37, -0.177, -12.241], [-1.225, 2.47, -12.245], [-0.003, 0.011, -10.386], [-3.086, -0.002, -10.387], [-1.523, 2.655, -10.386], [-3.075, 1.778, -9.788], [-1.538, 4.438, -9.788], [-0.0, 1.775, -9.716], [-3.077, 1.776, -7.889], [-1.539, 4.439, -7.889], [-4.614, -0.888, -7.849], [-4.615, 0.894, -7.243], [-1.544, 0.885, -7.243], [-3.071, 3.549, -7.242], [-1.542, 0.887, -5.35], [-3.075, -1.777, -5.349], [-4.616, 0.892, -5.35], [-4.615, -0.887, -4.725], [-1.539, 4.44, -4.721], [-3.077, 1.776, -4.721], [-4.614, -0.888, -2.836], [-1.538, 4.44, -2.836], [-3.076, 1.776, -2.836], [-3.076, 0.0, -2.205], [0.0, 0.0, -2.205], [-1.538, 2.664, -2.205], [-3.076, 0.0, -0.312], [0.0, 0.0, -0.312], [-1.538, 2.664, -0.312], [-4.614, -0.888, 0.312], [-1.538, 4.44, 0.312], [-3.076, 1.776, 0.312], [-4.614, -0.888, 2.199], [-1.538, 4.44, 2.199], [-3.076, 1.776, 2.199], [-1.538, 0.888, 2.83], [-3.076, -1.776, 2.83], [-4.614, 0.888, 2.83], [-1.534, 0.89, 4.72], [-3.073, -1.776, 4.72], [-4.613, 0.89, 4.72], [-4.607, -0.885, 5.349], [-1.539, 4.443, 5.349], [-3.073, 1.773, 5.349], [-4.602, -0.883, 7.233], [-3.07, 1.774, 7.234], [-1.539, -0.881, 7.233], [-4.61, 2.666, 7.856], [-1.529, 2.668, 7.854], [-3.07, 0.004, 7.897], [0.004, 5.338, 9.728], [-1.525, 2.68, 9.73], [-3.069, 0.006, 9.835], [-3.066, 1.828, 10.37], [-0.03, 1.762, 10.424], [-1.492, 4.438, 10.444], [-3.124, 2.874, 12.643], [-1.176, 4.197, 12.778], [-0.421, 1.556, 12.759], [-3.107, 0.446, 12.902], [-2.365, 2.078, 14.772], [-4.613, 0.622, 15.144], [-2.264, -0.583, 15.372], [-4.614, -1.984, 15.31], [-1.315, 3.2, 17.399], [-1.312, 0.541, 17.581], [-3.555, 1.936, 17.302], [-3.665, -0.722, 17.594], [-2.645, 0.209, 19.895], [-2.622, 2.916, 19.664], [-0.381, 1.477, 20.324], [-0.286, 4.161, 19.62]]}}, {"contact_face": "(100)", "contact_strains_percent": [0.5, -3.3], "area_angstrom2": 73.7, "formula": "C81Pt53Si92Zn15", "electron_barrier_eV": 1.93, "hole_barrier_eV": 1.21, "interface_energy_J_per_m2": 0.23, "rough_electron_barrier_at_the_opposite_face_eV": 1.1, "k_mesh": [6, 2, 1], "largest_force_eV_per_angstrom": 0.068, "relaxation_settled": true, "thickest_mixed_layer_angstrom": 2.5, "contact_atoms": 68, "contact_atoms_over_3.6_angstrom_from_the_semiconductors": 37, "structure_from_the_learned_potential": {"lattice_angstrom": [[0.0, 5.327, 0.0], [-13.841, -2.664, 0.0], [1.061, -1.586, 38.745]], "species": ["Si", "Zn", "Zn", "Zn", "Zn", "Pt", "Zn", "Pt", "Pt", "Pt", "Pt", "Pt", "Pt", "Pt", "Pt", "Pt", "Pt", "Pt", "Pt", "Si", "Si", "Si", "Si", "Si", "Si", "Si", "Si", "Si", "C", "C", "C", "C", "C", "C", "C", "C", "C", "Si", "Si", "Si", "Si", "Si", "Si", "Si", "Si", "Si", "C", "C", "C", "C", "C", "C", "C", "C", "C", "Si", "Si", "Si", "Si", "Si", "Si", "Si", "Si", "Si", "C", "C", "C", "C", "C", "C", "C", "C", "C", "Si", "Si", "Si", "Si", "Si", "Si", "Si", "Si", "Si", "C", "C", "C", "C", "C", "C", "C", "C", "C", "Si", "Si", "Si", "Si", "Si", "Si", "Si", "Si", "Si", "C", "C", "C", "C", "C", "C", "C", "C", "C", "Si", "Si", "Si", "Si", "Si", "Si", "Si", "Si", "Si", "C", "C", "C", "C", "C", "C", "C", "C", "C", "Si", "Si", "Si", "Si", "Si", "Si", "Si", "Si", "Si", "C", "C", "C", "C", "C", "C", "C", "C", "C", "Si", "Si", "Si", "Si", "Si", "Si", "Si", "Si", "Si", "C", "C", "C", "C", "C", "C", "C", "C", "C", "Si", "Si", "Si", "Si", "Si", "Si", "Si", "Si", "Si", "C", "C", "C", "C", "C", "C", "C", "C", "C", "Si", "Si", "Si", "Si", "Si", "Si", "Si", "Si", "Si", "Pt", "Pt", "Pt", "Pt", "Pt", "Pt", "Pt", "Pt", "Pt", "Pt", "Si", "Pt", "Pt", "Pt", "Pt", "Pt", "Zn", "Zn", "Zn", "Zn", "Zn", "Pt", "Pt", "Pt", "Pt", "Pt", "Pt", "Pt", "Pt", "Pt", "Pt", "Zn", "Zn", "Zn", "Zn", "Zn", "Pt", "Pt", "Pt", "Pt", "Pt", "Pt", "Pt", "Pt", "Pt", "Pt", "Pt", "Pt", "Pt", "Pt", "Pt"], "cartesian_positions_angstrom": [[-12.097, -0.55, -16.141], [-8.978, -0.377, -15.991], [-3.522, 2.229, -16.007], [-0.87, 4.831, -16.0], [-6.177, -0.544, -15.976], [-6.257, 2.073, -15.964], [-8.995, 2.2, -15.886], [-12.003, 1.853, -15.931], [-3.545, -0.398, -15.835], [-0.66, 2.17, -15.794], [-10.994, 0.713, -13.692], [-2.729, 3.339, -13.728], [-7.467, 0.708, -13.857], [-4.666, 1.226, -13.754], [-13.777, 1.24, -13.706], [-9.224, -1.491, -13.697], [-1.863, 0.686, -13.744], [-12.055, -1.872, -13.776], [-6.444, 3.374, -13.626], [-1.212, 2.481, -12.245], [-12.577, -0.159, -12.23], [-9.204, 0.33, -12.231], [-3.398, -0.182, -12.263], [-10.521, 2.509, -12.259], [-0.024, 0.346, -12.245], [-4.573, 2.987, -12.254], [-5.897, -0.145, -12.268], [-7.997, 2.45, -12.214], [-1.523, 2.655, -10.39], [-12.308, -0.008, -10.379], [-9.226, -0.001, -10.381], [-3.091, -0.007, -10.402], [-0.003, 0.014, -10.388], [-10.766, 2.654, -10.394], [-4.61, 2.674, -10.397], [-6.151, -0.0, -10.406], [-7.703, 2.651, -10.37], [-1.543, 4.439, -9.79], [-3.072, 1.772, -9.79], [-10.765, -0.894, -9.777], [-12.31, 1.775, -9.779], [-7.687, -0.892, -9.779], [-6.148, 1.776, -9.782], [-13.841, -0.889, -9.711], [-4.617, 4.441, -9.731], [-9.233, 1.769, -9.716], [-10.765, -0.893, -7.888], [-3.076, 1.774, -7.896], [-1.541, 4.439, -7.896], [-12.305, 1.774, -7.889], [-7.689, -0.89, -7.889], [-6.15, 1.774, -7.892], [-13.841, -0.889, -7.849], [-4.616, 4.439, -7.862], [-9.231, 1.772, -7.852], [-1.544, 0.884, -7.24], [-12.3, -1.78, -7.235], [-3.074, 3.548, -7.244], [-10.771, 0.882, -7.236], [-9.227, -1.775, -7.236], [-4.612, 0.89, -7.242], [-13.845, 0.892, -7.239], [-7.685, 0.884, -7.238], [-6.154, 3.548, -7.24], [-1.54, 0.886, -5.351], [-12.301, -1.778, -5.349], [-13.842, 0.892, -5.351], [-9.227, -1.774, -5.349], [-10.769, 0.885, -5.349], [-6.153, 3.55, -5.352], [-7.686, 0.886, -5.35], [-3.074, 3.549, -5.354], [-4.613, 0.89, -5.352], [-13.842, -0.888, -4.723], [-10.765, -0.889, -4.718], [-12.304, 1.776, -4.718], [-7.689, -0.889, -4.719], [-9.228, 1.774, -4.723], [-4.613, 4.439, -4.724], [-6.151, 1.776, -4.72], [-1.539, 4.439, -4.72], [-3.076, 1.775, -4.72], [-13.841, -0.888, -2.836], [-10.765, -0.888, -2.836], [-12.303, 1.776, -2.836], [-7.69, -0.888, -2.836], [-9.227, 1.776, -2.836], [-4.614, 4.44, -2.836], [-6.152, 1.776, -2.836], [-1.538, 4.44, -2.836], [-3.076, 1.776, -2.836], [-12.303, 0.0, -2.205], [-9.227, 0.0, -2.205], [-10.765, 2.664, -2.205], [-6.152, 0.0, -2.205], [-7.69, 2.664, -2.205], [-3.076, 0.0, -2.205], [-4.614, 2.664, -2.205], [0.0, 0.0, -2.205], [-1.538, 2.664, -2.205], [-12.303, 0.0, -0.312], [-9.227, 0.0, -0.312], [-10.765, 2.664, -0.312], [-6.152, 0.0, -0.312], [-7.69, 2.664, -0.312], [-3.076, 0.0, -0.312], [-4.614, 2.664, -0.312], [0.0, 0.0, -0.312], [-1.538, 2.664, -0.312], [-13.841, -0.888, 0.312], [-10.765, -0.888, 0.312], [-12.303, 1.776, 0.312], [-7.69, -0.888, 0.312], [-9.227, 1.776, 0.312], [-4.614, 4.44, 0.312], [-6.152, 1.776, 0.312], [-1.538, 4.44, 0.312], [-3.076, 1.776, 0.312], [-13.841, -0.888, 2.199], [-10.765, -0.888, 2.199], [-12.303, 1.776, 2.199], [-7.69, -0.888, 2.199], [-9.227, 1.776, 2.199], [-4.614, 4.44, 2.199], [-6.152, 1.776, 2.199], [-1.538, 4.44, 2.199], [-3.076, 1.776, 2.199], [-1.538, 0.888, 2.83], [-12.303, -1.776, 2.83], [-13.841, 0.888, 2.83], [-9.227, -1.776, 2.83], [-10.765, 0.888, 2.83], [-6.152, 3.552, 2.83], [-7.69, 0.888, 2.83], [-3.076, 3.552, 2.83], [-4.614, 0.888, 2.83], [-1.535, 0.891, 4.722], [-12.302, -1.775, 4.727], [-13.839, 0.891, 4.724], [-9.227, -1.776, 4.727], [-10.765, 0.889, 4.729], [-6.153, 3.555, 4.722], [-7.691, 0.89, 4.724], [-3.075, 3.556, 4.721], [-4.613, 0.893, 4.721], [-13.841, -0.884, 5.351], [-10.764, -0.89, 5.355], [-12.302, 1.777, 5.358], [-7.69, -0.885, 5.352], [-9.228, 1.776, 5.359], [-4.615, 4.444, 5.345], [-6.152, 1.779, 5.348], [-1.536, 4.442, 5.349], [-3.073, 1.781, 5.346], [-3.071, 1.783, 7.229], [-4.617, -0.881, 7.227], [-1.537, 4.442, 7.234], [-6.151, 1.78, 7.232], [-13.844, -0.883, 7.237], [-7.686, -0.883, 7.239], [-10.765, -0.898, 7.245], [-12.303, 1.773, 7.25], [-9.226, 1.772, 7.251], [-3.078, 0.006, 7.856], [-4.61, 2.67, 7.856], [-0.007, 0.009, 7.87], [-7.683, 2.672, 7.87], [-9.228, -0.013, 7.88], [-12.303, -0.013, 7.875], [-1.539, 2.67, 7.881], [-6.148, 0.008, 7.878], [-10.764, 2.657, 7.891], [-3.08, 0.013, 9.736], [-4.612, 2.678, 9.736], [-7.677, 2.682, 9.763], [-0.015, 0.019, 9.762], [-9.227, -0.032, 9.778], [-12.304, -0.031, 9.768], [-1.554, 2.68, 9.791], [-6.135, 0.02, 9.784], [-10.765, 2.633, 9.81], [-9.188, 1.745, 10.371], [-12.343, 1.744, 10.361], [-4.592, 4.438, 10.408], [-1.558, 4.472, 10.414], [-3.1, 1.772, 10.411], [-6.133, 1.809, 10.415], [-0.013, 1.78, 10.475], [-7.668, -0.88, 10.467], [-10.768, -0.925, 10.499], [-8.7, 1.518, 12.65], [-12.87, 1.508, 12.63], [-9.464, -1.092, 12.737], [-12.134, -1.095, 12.678], [-4.226, 4.232, 12.716], [-3.525, 1.562, 12.713], [-0.885, 2.099, 12.725], [-6.866, -0.566, 12.719], [-1.61, 4.791, 12.735], [-6.125, 2.131, 12.734], [-10.79, 2.258, 12.982], [-10.773, 0.731, 14.771], [-2.54, 3.185, 14.795], [-5.231, 0.519, 14.816], [-7.868, 3.173, 14.825], [-13.67, -2.166, 14.796], [-7.96, 0.492, 14.979], [-13.599, 0.482, 14.952], [-5.219, 3.206, 14.988], [-2.538, 0.534, 14.966], [-10.765, -1.883, 15.134], [-1.124, 1.858, 16.852], [-12.19, 1.942, 16.808], [-6.623, 1.872, 16.897], [-3.871, 4.533, 16.885], [-9.356, -0.701, 16.907], [-3.87, 1.872, 16.867], [-1.126, 4.519, 16.829], [-9.371, 1.95, 16.822], [-6.619, -0.795, 16.935], [-12.202, -0.708, 16.882], [-2.47, 0.551, 18.848], [-13.58, 0.542, 18.816], [-8.012, 0.562, 18.901], [-5.261, 3.224, 18.885], [-10.757, 3.298, 18.797], [-2.461, 3.199, 18.844], [-13.587, -2.158, 18.821], [-8.062, 3.164, 18.921], [-5.23, 0.591, 18.859], [-10.749, 0.702, 18.839], [-1.078, 1.889, 20.859], [-12.182, 1.86, 20.865], [-6.668, 1.887, 20.917], [-3.83, 4.568, 20.77], [-9.347, -0.694, 20.841], [-3.852, 1.915, 20.855], [-1.082, 4.56, 20.838], [-9.457, 1.985, 21.193], [-6.62, -0.784, 20.824], [-12.155, -0.811, 20.666]]}, "structure_relaxed_in_r2scan": {"lattice_angstrom": [[0.0, 5.327, 0.0], [-13.841, -2.664, 0.0], [1.044, -1.598, 38.756]], "species": ["Si", "Zn", "Zn", "Zn", "Zn", "Pt", "Zn", "Pt", "Pt", "Pt", "Pt", "Pt", "Pt", "Pt", "Pt", "Pt", "Pt", "Pt", "Pt", "Si", "Si", "Si", "Si", "Si", "Si", "Si", "Si", "Si", "C", "C", "C", "C", "C", "C", "C", "C", "C", "Si", "Si", "Si", "Si", "Si", "Si", "Si", "Si", "Si", "C", "C", "C", "C", "C", "C", "C", "C", "C", "Si", "Si", "Si", "Si", "Si", "Si", "Si", "Si", "Si", "C", "C", "C", "C", "C", "C", "C", "C", "C", "Si", "Si", "Si", "Si", "Si", "Si", "Si", "Si", "Si", "C", "C", "C", "C", "C", "C", "C", "C", "C", "Si", "Si", "Si", "Si", "Si", "Si", "Si", "Si", "Si", "C", "C", "C", "C", "C", "C", "C", "C", "C", "Si", "Si", "Si", "Si", "Si", "Si", "Si", "Si", "Si", "C", "C", "C", "C", "C", "C", "C", "C", "C", "Si", "Si", "Si", "Si", "Si", "Si", "Si", "Si", "Si", "C", "C", "C", "C", "C", "C", "C", "C", "C", "Si", "Si", "Si", "Si", "Si", "Si", "Si", "Si", "Si", "C", "C", "C", "C", "C", "C", "C", "C", "C", "Si", "Si", "Si", "Si", "Si", "Si", "Si", "Si", "Si", "C", "C", "C", "C", "C", "C", "C", "C", "C", "Si", "Si", "Si", "Si", "Si", "Si", "Si", "Si", "Si", "Pt", "Pt", "Pt", "Pt", "Pt", "Pt", "Pt", "Pt", "Pt", "Pt", "Si", "Pt", "Pt", "Pt", "Pt", "Pt", "Zn", "Zn", "Zn", "Zn", "Zn", "Pt", "Pt", "Pt", "Pt", "Pt", "Pt", "Pt", "Pt", "Pt", "Pt", "Zn", "Zn", "Zn", "Zn", "Zn", "Pt", "Pt", "Pt", "Pt", "Pt", "Pt", "Pt", "Pt", "Pt", "Pt", "Pt", "Pt", "Pt", "Pt", "Pt"], "cartesian_positions_angstrom": [[-12.066, -0.558, -16.159], [-8.944, -0.383, -15.992], [-3.516, 2.226, -16.022], [-0.819, 4.829, -16.014], [-6.146, -0.531, -15.979], [-6.257, 2.109, -15.965], [-8.97, 2.199, -15.874], [-11.933, 1.816, -15.92], [-3.532, -0.407, -15.829], [-0.611, 2.146, -15.759], [-10.994, 0.727, -13.652], [-2.732, 3.337, -13.727], [-7.471, 0.682, -13.852], [-4.657, 1.226, -13.783], [-13.802, 1.24, -13.702], [-9.238, -1.489, -13.684], [-1.871, 0.684, -13.751], [-12.086, -1.859, -13.812], [-6.444, 3.365, -13.63], [-1.212, 2.478, -12.232], [-12.58, -0.157, -12.223], [-9.205, 0.309, -12.221], [-3.41, -0.185, -12.262], [-10.549, 2.538, -12.262], [-0.026, 0.36, -12.242], [-4.579, 2.991, -12.256], [-5.887, -0.148, -12.27], [-7.999, 2.451, -12.228], [-1.527, 2.66, -10.379], [-12.314, -0.008, -10.37], [-9.227, 0.004, -10.372], [-3.092, -0.003, -10.401], [-0.005, 0.017, -10.383], [-10.77, 2.657, -10.395], [-4.613, 2.673, -10.397], [-6.151, -0.001, -10.402], [-7.707, 2.648, -10.378], [-1.545, 4.443, -9.791], [-3.076, 1.775, -9.791], [-10.769, -0.891, -9.778], [-12.315, 1.776, -9.78], [-7.688, -0.893, -9.784], [-6.151, 1.774, -9.788], [-13.847, -0.888, -9.708], [-4.617, 4.442, -9.733], [-9.236, 1.773, -9.717], [-10.768, -0.891, -7.884], [-3.078, 1.775, -7.892], [-1.542, 4.441, -7.891], [-12.307, 1.776, -7.885], [-7.69, -0.89, -7.889], [-6.153, 1.774, -7.891], [-13.842, -0.888, -7.843], [-4.618, 4.439, -7.86], [-9.234, 1.775, -7.852], [-1.547, 0.885, -7.241], [-12.301, -1.78, -7.236], [-3.075, 3.549, -7.246], [-10.775, 0.884, -7.239], [-9.229, -1.772, -7.24], [-4.615, 0.892, -7.245], [-13.847, 0.894, -7.24], [-7.687, 0.884, -7.245], [-6.156, 3.547, -7.244], [-1.542, 0.886, -5.349], [-12.302, -1.777, -5.346], [-13.843, 0.891, -5.348], [-9.228, -1.773, -5.349], [-10.77, 0.886, -5.348], [-6.155, 3.55, -5.351], [-7.688, 0.886, -5.352], [-3.076, 3.55, -5.352], [-4.616, 0.89, -5.352], [-13.843, -0.888, -4.724], [-10.766, -0.888, -4.719], [-12.305, 1.776, -4.719], [-7.69, -0.888, -4.721], [-9.228, 1.775, -4.724], [-4.614, 4.439, -4.725], [-6.152, 1.776, -4.722], [-1.54, 4.439, -4.721], [-3.078, 1.776, -4.722], [-13.841, -0.888, -2.836], [-10.765, -0.888, -2.836], [-12.303, 1.776, -2.836], [-7.69, -0.888, -2.836], [-9.227, 1.776, -2.836], [-4.614, 4.44, -2.836], [-6.152, 1.776, -2.836], [-1.538, 4.44, -2.836], [-3.076, 1.776, -2.836], [-12.303, 0.0, -2.205], [-9.227, 0.0, -2.205], [-10.765, 2.664, -2.205], [-6.152, 0.0, -2.205], [-7.69, 2.664, -2.205], [-3.076, 0.0, -2.205], [-4.614, 2.664, -2.205], [0.0, 0.0, -2.205], [-1.538, 2.664, -2.205], [-12.303, 0.0, -0.312], [-9.227, 0.0, -0.312], [-10.765, 2.664, -0.312], [-6.152, 0.0, -0.312], [-7.69, 2.664, -0.312], [-3.076, 0.0, -0.312], [-4.614, 2.664, -0.312], [0.0, 0.0, -0.312], [-1.538, 2.664, -0.312], [-13.841, -0.888, 0.312], [-10.765, -0.888, 0.312], [-12.303, 1.776, 0.312], [-7.69, -0.888, 0.312], [-9.227, 1.776, 0.312], [-4.614, 4.44, 0.312], [-6.152, 1.776, 0.312], [-1.538, 4.44, 0.312], [-3.076, 1.776, 0.312], [-13.841, -0.888, 2.199], [-10.765, -0.888, 2.199], [-12.303, 1.776, 2.199], [-7.69, -0.888, 2.199], [-9.227, 1.776, 2.199], [-4.614, 4.44, 2.199], [-6.152, 1.776, 2.199], [-1.538, 4.44, 2.199], [-3.076, 1.776, 2.199], [-1.538, 0.888, 2.83], [-12.303, -1.776, 2.83], [-13.841, 0.888, 2.83], [-9.227, -1.776, 2.83], [-10.765, 0.888, 2.83], [-6.152, 3.552, 2.83], [-7.69, 0.888, 2.83], [-3.076, 3.552, 2.83], [-4.614, 0.888, 2.83], [-1.538, 0.889, 4.718], [-12.306, -1.774, 4.723], [-13.84, 0.89, 4.72], [-9.226, -1.775, 4.723], [-10.766, 0.887, 4.725], [-6.153, 3.552, 4.718], [-7.692, 0.889, 4.72], [-3.076, 3.556, 4.717], [-4.614, 0.892, 4.718], [-13.845, -0.884, 5.35], [-10.766, -0.892, 5.353], [-12.304, 1.777, 5.355], [-7.687, -0.885, 5.351], [-9.229, 1.776, 5.356], [-4.617, 4.444, 5.343], [-6.154, 1.776, 5.347], [-1.537, 4.44, 5.347], [-3.074, 1.78, 5.343], [-3.074, 1.783, 7.222], [-4.618, -0.88, 7.221], [-1.538, 4.441, 7.229], [-6.153, 1.778, 7.229], [-13.849, -0.881, 7.233], [-7.684, -0.881, 7.235], [-10.766, -0.897, 7.237], [-12.306, 1.774, 7.243], [-9.228, 1.774, 7.245], [-3.078, 0.006, 7.847], [-4.613, 2.671, 7.848], [-0.008, 0.012, 7.868], [-7.685, 2.675, 7.869], [-9.228, -0.012, 7.87], [-12.304, -0.012, 7.866], [-1.543, 2.67, 7.881], [-6.148, 0.008, 7.879], [-10.767, 2.656, 7.888], [-3.081, 0.016, 9.72], [-4.613, 2.68, 9.723], [-7.68, 2.688, 9.758], [-0.015, 0.023, 9.756], [-9.229, -0.024, 9.761], [-12.304, -0.023, 9.753], [-1.557, 2.682, 9.794], [-6.135, 0.022, 9.79], [-10.767, 2.63, 9.797], [-9.19, 1.747, 10.373], [-12.345, 1.746, 10.363], [-4.588, 4.438, 10.396], [-1.56, 4.476, 10.403], [-3.107, 1.771, 10.4], [-6.136, 1.816, 10.406], [-0.003, 1.783, 10.47], [-7.683, -0.877, 10.466], [-10.769, -0.926, 10.473], [-8.694, 1.498, 12.654], [-12.868, 1.486, 12.638], [-9.46, -1.106, 12.676], [-12.139, -1.116, 12.631], [-4.211, 4.159, 12.702], [-3.527, 1.487, 12.701], [-0.886, 2.133, 12.726], [-6.86, -0.537, 12.723], [-1.611, 4.814, 12.729], [-6.115, 2.15, 12.733], [-10.786, 2.25, 13.008], [-10.774, 0.753, 14.815], [-2.538, 3.187, 14.798], [-5.202, 0.531, 14.818], [-7.882, 3.168, 14.821], [-13.684, -2.191, 14.794], [-7.957, 0.496, 15.009], [-13.583, 0.471, 14.985], [-5.23, 3.214, 15.03], [-2.519, 0.535, 15.008], [-10.762, -1.878, 15.149], [-1.102, 1.859, 16.859], [-12.197, 1.951, 16.85], [-6.618, 1.875, 16.906], [-3.866, 4.533, 16.907], [-9.362, -0.703, 16.918], [-3.853, 1.872, 16.89], [-1.12, 4.513, 16.866], [-9.363, 1.953, 16.869], [-6.628, -0.786, 16.925], [-12.186, -0.708, 16.892], [-2.472, 0.539, 18.854], [-13.572, 0.554, 18.828], [-8.025, 0.574, 18.902], [-5.256, 3.218, 18.869], [-10.747, 3.286, 18.813], [-2.452, 3.188, 18.869], [-13.599, -2.141, 18.838], [-8.029, 3.183, 18.921], [-5.24, 0.578, 18.872], [-10.76, 0.688, 18.86], [-1.069, 1.89, 20.885], [-12.17, 1.864, 20.859], [-6.66, 1.9, 20.895], [-3.85, 4.545, 20.781], [-9.36, -0.724, 20.824], [-3.843, 1.89, 20.834], [-1.088, 4.565, 20.854], [-9.44, 1.962, 21.213], [-6.634, -0.773, 20.836], [-12.175, -0.802, 20.687]]}}], "notes_on_the_results": {"notes": ["in all of its cells the two crystals have mixed, so the interface isn't abrupt: the barrier there is that of the mixed layer found, and not of the contact's own crystal and face, and the interface energy includes the heat of that reaction, as far as this thin cell and short search let it go", "the search could add or remove atoms at the chemical potentials given, as if from a reservoir, and the interface energy includes what that gained; had the two crystals been their only source, with pure elements left over, the same cells would give 0.73 J/m², or less if those elements reacted in turn"]}, "run_times": ["structure search with the learned potential PET-MAD, 3 runs (80 to 241 atoms): 413 to 1,450 s each on 16 vCPUs (AMD EPYC).", "r²SCAN relaxation in our DFT code, 2 runs (80 to 241 atoms): 82 to 429 s each on 16 vCPUs (AMD EPYC).", "r²SCAN single point in our DFT code (80 atoms): 154 s on 16 vCPUs (AMD EPYC).", "r²SCAN single point in our DFT code (241 atoms): 420 s on 16 vCPUs (AMD EPYC)."]}